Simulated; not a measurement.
{"formula": "Hf12In3Bi", "space_group": "P4/mmm", "property": "plasma frequency and Fermi velocity", "method": {"name": "r²SCAN", "program": "The DFT code and BoltzTraP2 26.3.1", "known_error": "In our tests on 28 metals, its plasma frequencies missed the measured ones by 13% in the median and were mostly too high, most of all in the magnets Fe and FeSn, at 1.7 and 2.6 times the measured."}, "notes": ["BoltzTraP2 interpolated the bands from 1012 irreducible k-points. The sums over the Fermi surface are at 300 K, without spin–orbit coupling. The plasma frequency is Drude's, unscreened. All electrons are taken to have one mean free path λ, which isn't calculated. Correlations that make electrons heavier are left out."], "values": {"plasma_frequency_eV": 2.83, "rms_fermi_velocity_1e5_m_per_s": 3.27, "resistivity_times_mean_free_path_1e-16_ohm_m2": 21.0, "lowest_plasma_frequency_eV": 2.46, "highest_plasma_frequency_eV": 3.0, "resistivity_times_mean_free_path_along_best_axis_1e-16_ohm_m2": 18.9, "resistivity_times_mean_free_path_along_worst_axis_1e-16_ohm_m2": 26.9}, "structure": {"cell": {"a": 4.413, "c": 17.835}, "sites": [["Hf", "1a", 0, 0, 0], ["Hf", "1b", 0, 0, 0.5], ["Hf", "2g", 0, 0, 0.2463], ["Hf", "4i", 0, 0.5, 0.1236], ["Hf", "4i", 0, 0.5, 0.3702], ["In", "1c", 0.5, 0.5, 0], ["In", "2h", 0.5, 0.5, 0.2485], ["Bi", "1d", 0.5, 0.5, 0.5]], "relaxed_in": "r²SCAN", "starting_structure": "a calculated one from the Alexandria database"}, "ground_state": {"method": "r²SCAN", "program": "dft", "energy_above_hull_meV_per_atom": 30, "magnetic_order": "none"}, "notes_on_the_results": {"notes": ["The plasma frequency is 3.00 eV in the ab plane and 2.46 along c, with a root mean square of 2.83. On their own k-mesh, these sums have 0.63 states per eV and atom at the Fermi level.", "The resistivity times λ is 18.9 × 10⁻¹⁶ Ω m² in the ab plane and 26.9 along c, with a harmonic mean of 21.0."]}, "run_times": {"this_property": ["r²SCAN single point with band energies, 9 runs (16 atoms, 243 k-points): from 31 s (bands at 40 k-points) to 2.4 min (bands at 320 k-points) on 16 vCPUs (Intel Xeon), summing to 14 min.", "BoltzTraP2, band interpolation and Boltzmann transport, 5 runs (16 atoms): from 4 s (13 bands, 40 irreducible k-points) to 11 s (12 bands, 1,012 irreducible k-points) on 4 vCPUs (AMD EPYC), summing to 30 s.", "Together these used 3.7 vCPU-hours."]}}